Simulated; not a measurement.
{"stack_from_the_bottom_up": "Al3Sc(111) | 4 atomic planes of Ti(0001) | Al3Sc(111)", "subject": "The electrical resistance and the adhesion of a thin crystalline layer between two conductors, as at the floor of a via in a chip's wiring.", "series": ["Conductors on both sides of 4 atomic planes of Ti(0001) (what changes is the conductor, and with it the match of the lattices)", "Liners between two crystals of Al3Sc(111) (what changes is the liner, which is one sheet, a film of about 1 nm, or a few such films)"], "method": {"structure": "Plane-wave PAW r²SCAN in our DFT code, at 0 K, with a smooth cutoff centred on 450 eV and no spin–orbit coupling. The slab has 56 atoms and 29 Å², with vacuum beyond it and a dipole correction. Its crystals share one plane lattice, at which each bulk was relaxed along the normal. Each lead's outer planes keep that bulk's spacing, and the upper ones move as one block. The rest was relaxed with 28 k-points in the plane and 0.2 eV of Gaussian smearing, without spin.", "search": "The learned potentials PET-MAD-XS and PET-MAD proposed forms, in 360 relaxations and short anneals. Those varied each crystal's translation and twin, and the number of each lead's atoms at its face (by whole formula units), which come from or go to its bulk. 2 of 2 independent searches ended within 0.01 J/m² of PET-MAD's lowest. r²SCAN relaxed 6 forms, and the lowest that kept both leads' crystals whole is given, whose start PET-MAD had put 0.04 J/m² over its own. The faces, their terminations and orientation, and the repeat were chosen, and not searched. The interfaces were kept sharp, so mixing and reaction weren't tried.", "resistance": "Landauer transmission at zero bias between two semi-infinite perfect crystals, from plane-wave PAW DFT in our DFT code, in r²SCAN, PBEsol and LAK (the meta-GGA of Lebeda, Aschebrock and Kümmel), all on one structure. The junction's potential comes from a slab of 88 atoms, with about 15 Å or more of each crystal, k-points that span 38 Å or more, a Gaussian smearing of 0.1 eV and no search for lower electronic states. Each crystal's potential comes from a bulk run of its own. The plane waves fade out smoothly around 360 eV in r²SCAN, 330 eV in PBEsol and 570 eV in LAK. The conductance per area, G, is averaged over the electrons' energies at 300 K, with the atoms at rest, and is summed over 1,235 inequivalent k-points in r²SCAN, which the program refined. With G₁ and G₂ the perfect crystals' ballistic conductances, the specific resistance is 1/G − (1/G₁ + 1/G₂)/2, a formula that takes the arriving electrons' directions to be randomised. 1 fΩ m² is 10⁻¹⁵ Ω m².", "adhesion": "The work of adhesion parts two materials. A bare lead is left with a perfect, pure face, for which any atoms come from or go to its bulk, and a film stays on its other side. The stack has the same layers from both ends, so only its upper side was parted. Each half keeps the stack's plane lattice, and was shaken and relaxed by r²SCAN, with no search for reconstructions. The energies are single points with 64 k-points and 0.15 eV of smearing, extrapolated to none, each with a search for lower electronic states, which tries other magnetic orders in r²SCAN only. PBEsol and RPBE use r²SCAN's structures, scaled evenly to their own mean volume of the two leads."}, "checks_and_errors": {"resistance": "This method missed its lab check. On sharp joins of 27 pairs of elemental metals, the main method differed from the resistances measured in cold, mostly sputtered multilayers by a factor of 1.8 on average, with 16 too high, and several off by over threefold. A magnet counted by a quarter of the sum of its two spins' resistances. Without the 4 pairs that mix most in those samples the mean factor was 1.6. Where two pairs' measurements differ by over 75%, it ordered them rightly 83% of the time. Through a layer of h-BN it was many orders of magnitude under the one measurement, whose transferred sheet may not have been in clean contact. We found no usable measurement for a conducting liner, a residue or a compound's join. As a second code, SIESTA with TBtrans repeated 88 of our smaller junctions in PBEsol, on the same structures and by the same formula. Of those, 53 had a liner or residue, and 81 were drawn at random. It gave no result on 2 more. It hadn't finished 2 more. Our DFT code's whole resistance differed from SIESTA's by a median 1.9%, and by at most 17%.", "adhesion": "Works of adhesion missed our lab check, on 12 similar pairs, nearly all with Cu. Clean cells at 0 K differed from the measurements, most of which were made hot, by 99% of their size on average (10 too high).", "our_tests_of_these_stacks": "In 12 stacks, longer leads with refined k-points moved the resistance by under 4%, but by 9% through graphene. In eight, denser k-points moved the work by under 1%. Relaxing 4 Å more of each lead moved the work by up to 3%, and the resistance by up to 4% in six joins and by 5, 9 and 21% through three crystalline films. In 11 such stacks drawn at random, a search of twice the effort from another seed found a form over 0.01 J/m² lower once, by 0.08 J/m². The match matters more: Mo(001) | TiN(001) | Mo(001) had about three times the resistance and twice the adhesion with Mo[100] along TiN[110], atom for atom, as with their cube axes aligned, at 8:9 cells. ", "limits": "The film has no vacancies or grain boundaries, and its atoms are at rest, so it lacks a real film's own resistivity, and its resistance needn't rise with its thickness. A real liner is often amorphous, off its formula or oxidised. A small repeat has no widely spaced misfit dislocations, and fixes the crystals' orientation and strain."}, "layers_in_r²SCAN": {"lower Al3Sc": {"crystal": "L12", "surface_cells": 1, "principal_strains_in_the_plane_percent": [0.5, 0.5], "strain_along_the_normal_percent": -0.2}, "Ti": {"crystal": "hcp", "surface_cells": 4, "principal_strains_in_the_plane_percent": [-1.0, -1.0], "height_from_its_lowest_atom_to_its_highest_A": 7.3, "mean_and_largest_distance_of_an_atom_from_its_crystal's_site_A": [0.08, 0.14], "least_angle_between_its_closest_rows_and_those_of_the_crystal_below_deg": 0}, "upper Al3Sc": {"crystal": "L12", "surface_cells": 1, "principal_strains_in_the_plane_percent": [0.5, 0.5], "strain_along_the_normal_percent": -0.2, "least_angle_between_its_closest_rows_and_those_of_the_crystal_below_deg": 0, "orientation": "the lower lead's"}, "atoms_added_to_the_lower_and_the_upper_lead's_perfect_face": [0, 0]}, "resistance": {"by_method": {"r²SCAN": {"specific_resistance_fOhm_m2": 6.5, "conductance_per_fOhm_m2": 0.1198, "perfect_crystal's_ballistic_conductance_per_fOhm_m2": 0.542, "percent_of_channels_reflected": 77.9, "program's_estimate_of_the_k_sum's_error_in_the_conductance_percent": 1.0}, "PBEsol": {"specific_resistance_fOhm_m2": 4.98, "conductance_per_fOhm_m2": 0.1474, "perfect_crystal's_ballistic_conductance_per_fOhm_m2": 0.553, "percent_of_channels_reflected": 73.3, "change_in_the_resistance_on_every_other_k_point_percent": 2.1}, "LAK": {"specific_resistance_fOhm_m2": 7.56, "conductance_per_fOhm_m2": 0.1064, "perfect_crystal's_ballistic_conductance_per_fOhm_m2": 0.542, "percent_of_channels_reflected": 80.4, "program's_estimate_of_the_k_sum's_error_in_the_conductance_percent": 1.0}}, "range_across_methods_as_percent_of_their_mean": 40.7, "what_it_adds_to_a_via_of_10_by_10_nm_in_r²SCAN_ohm": 65.0}, "adhesion": {"Ti | upper Al3Sc": {"work_of_adhesion_J_m2": {"r²SCAN": 3.34, "PBEsol": 3.56, "RPBE": 2.94}, "work_functions_of_the_parted_faces_in_r²SCAN_eV": {"lower half": 4.03, "upper half": 4.3}}}, "other_low_forms": [{"upper_lead's_orientation": "turned by 180° about the normal from the given form's", "r²SCAN_energy_over_the_given_form_J_m2": 0.032, "r²SCAN_specific_resistance_fOhm_m2": 6.83}], "with_copper_for_comparison": {"Cu(111) | 4 atomic planes of Ti(0001) | Cu(111)": {"specific_resistance_fOhm_m2": {"r²SCAN": 4.98, "PBEsol": 4.11, "LAK": 5.56}, "work_of_adhesion_J_m2": {"r²SCAN": 3.36, "PBEsol": 3.64, "RPBE": 2.73}}}, "bonds_and_charges_in_r²SCAN": {"lower Al3Sc | Ti": {"spacing_of_the_two_first_layers_A": 2.37, "their_ranges_of_heights_A": [0.11, 0.21], "pairs_of_the_two_materials": {"Al-Ti": {"shortest_A": 2.78, "within_3.19_A": {"per_nm2": 30.8, "mean_A": 2.86}}, "Sc-Ti": {"shortest_A": 3.02, "within_3.48_A": {"per_nm2": 10.3, "mean_A": 3.02}}}, "atoms_at_the_interface": {"lower Al3Sc": {"Al": {"atoms": 3}, "Sc": {"atoms": 1}}, "Ti": {"Ti": {"atoms": 4}}}}, "Ti | upper Al3Sc": {"spacing_of_the_two_first_layers_A": 2.37, "their_ranges_of_heights_A": [0.21, 0.11], "pairs_of_the_two_materials": {"Ti-Al": {"shortest_A": 2.79, "within_3.19_A": {"per_nm2": 30.8, "mean_A": 2.86}}, "Ti-Sc": {"shortest_A": 3.02, "within_3.48_A": {"per_nm2": 10.3, "mean_A": 3.02}}}, "atoms_at_the_interface": {"Ti": {"Ti": {"atoms": 4}}, "upper Al3Sc": {"Sc": {"atoms": 1}, "Al": {"atoms": 3}}}}, "the leads' deeper relaxed planes": {"lower Al3Sc": {"Al": {"atoms": 6}, "Sc": {"atoms": 2}}, "upper Al3Sc": {"Sc": {"atoms": 2}, "Al": {"atoms": 6}}}}, "notes": ["r²SCAN found moments of up to 1.4 μB in the lower half, counting the slab's far faces.", "RPBE found moments of up to 1.1 μB in the lower half, counting the slab's far faces."], "structure": {"about": "The relaxed slab. Its first 8 atoms and its next 8 are perfect crystal, which the lower and the upper lead continue.", "cell_A": [[5.81, 0.0, 0.0], [-2.905, 5.0316, 0.0], [0.0, 0.0, 44.0]], "atoms_A": [["Al", 1.453, 4.193, 8.855], ["Al", 0.0, 1.677, 8.855], ["Al", -1.453, 4.193, 8.855], ["Sc", 2.905, 1.677, 8.855], ["Al", 1.453, 0.839, 6.5], ["Al", 2.905, 3.354, 6.5], ["Al", 4.358, 0.839, 6.5], ["Sc", 0.0, 3.354, 6.5], ["Sc", 2.9, 1.676, 34.81], ["Al", -1.457, 4.192, 34.81], ["Al", -0.005, 1.676, 34.81], ["Al", 1.448, 4.192, 34.81], ["Sc", -0.005, -0.001, 37.165], ["Al", 1.448, 2.515, 37.165], ["Al", 2.9, -0.001, 37.165], ["Al", -1.457, 2.515, 37.165], ["Al", 1.499, 4.222, 16.0], ["Al", -0.002, 1.621, 15.999], ["Al", -1.503, 4.221, 15.999], ["Sc", 2.902, 1.678, 15.89], ["Al", 1.434, 0.829, 13.611], ["Al", 2.903, 3.376, 13.61], ["Al", 4.374, 0.828, 13.612], ["Sc", -0.002, 3.355, 13.583], ["Al", -1.456, 2.515, 11.217], ["Al", 2.904, 0.002, 11.218], ["Al", 1.453, 2.516, 11.218], ["Sc", -0.001, 0.0, 11.25], ["Ti", 2.903, 3.367, 18.388], ["Ti", -0.002, 3.353, 18.179], ["Ti", 1.44, 0.832, 18.39], ["Ti", 4.367, 0.832, 18.39], ["Ti", 1.424, 2.532, 20.593], ["Ti", -1.426, 2.532, 20.594], ["Ti", 0.0, 0.0, 20.702], ["Ti", -0.001, 4.999, 20.595], ["Ti", 2.904, 3.385, 23.066], ["Ti", -0.001, 3.352, 22.959], ["Ti", 1.424, 0.82, 23.067], ["Ti", 4.385, 0.82, 23.068], ["Ti", 1.441, 2.52, 25.271], ["Ti", -1.442, 2.52, 25.271], ["Ti", 0.0, -0.001, 25.482], ["Ti", 0.0, 5.016, 25.273], ["Sc", 2.906, 1.674, 27.772], ["Al", -1.404, 4.162, 27.663], ["Al", 0.0, 1.731, 27.663], ["Al", 1.404, 4.162, 27.662], ["Sc", -0.001, -0.002, 30.079], ["Al", 1.433, 2.524, 30.05], ["Al", -0.001, 5.008, 30.052], ["Al", -1.436, 2.523, 30.051], ["Sc", -0.003, 3.352, 32.413], ["Al", 4.354, 0.837, 32.445], ["Al", 2.903, 3.351, 32.446], ["Al", 1.452, 0.838, 32.446]]}, "run_times": ["r²SCAN relaxation of a bulk crystal, in our DFT code (4 atoms): 8 s on 16 vCPUs (AMD EPYC).", "r²SCAN relaxation of a bulk crystal, in our DFT code (2 atoms): 5 s on 8 vCPUs (AMD EPYC).", "r²SCAN relaxation of the bulk crystals on their common plane lattice, in our DFT code (4 atoms): 80 s on 16 vCPUs (Intel Xeon).", "search for the stack's forms with the learned potentials PET-MAD-XS and PET-MAD, 2 runs (56 atoms): 245 to 252 s each on 16 vCPUs (AMD EPYC).", "r²SCAN relaxation of the stack, in our DFT code, 6 runs (56 atoms): 98 to 428 s each on 16 vCPUs (AMD EPYC, Intel Xeon).", "r²SCAN single point, in our DFT code, 5 runs (20 to 56 atoms): 355 to 2,055 s each on 16 vCPUs (AMD EPYC, Intel Xeon).", "r²SCAN relaxation of one of the parted halves, in our DFT code, 3 runs (20 to 36 atoms): 85 to 254 s each on 16 vCPUs (Intel Xeon).", "PBEsol relaxation of a bulk crystal, in our DFT code (4 atoms): 8 s on 16 vCPUs (AMD EPYC).", "PBEsol single point, in our DFT code, 3 runs (20 to 56 atoms): 47 to 418 s each on 16 vCPUs (AMD EPYC, Intel Xeon).", "RPBE relaxation of a bulk crystal, in our DFT code (4 atoms): 12 s on 16 vCPUs (AMD EPYC).", "RPBE single point, in our DFT code, 3 runs (20 to 56 atoms): 157 to 267 s each on 16 vCPUs (AMD EPYC, Intel Xeon).", "r²SCAN transmission in our DFT code, 4 runs (88 atoms): 308 to 1,148 s each on 32 vCPUs (AMD EPYC, Intel Xeon).", "PBEsol transmission in our DFT code (88 atoms): 224 s on 32 vCPUs (Intel Xeon).", "LAK transmission in our DFT code, 2 runs (88 atoms): 536 to 2,010 s each on 32 vCPUs (Intel Xeon)."]}